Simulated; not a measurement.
{"formula": "Rb2SnSi3O9", "space_group": "P6_3/m", "property": "refractive index and optical absorption", "method": {"name": "r²SCAN by independent particles, moved to HSE06's gap, without excitons, local fields, phonons or spin–orbit coupling", "program": "dft", "known_error": "In our tests on 54 crystals with direct gaps over 1.2 eV, it missed the refractive index measured below the gap by 3% on average, while Abbe numbers were about a quarter too high, and absorption near the edge was often only half the measured."}, "notes": ["The remaining notes are on the crystal's structure and ground state.", "The gap in r²SCAN is typically 20 to 30% too narrow, by our tests."], "structure": {"cell": {"a": 7.002, "c": 10.079}, "sites": [["Rb", "4f", "1/3", "2/3", 0.0595], ["Sn", "2b", 0, 0, 0], ["Si", "6h", 0.3834, 0.1369, 0.25], ["O", "6h", 0.4959, 0.4073, 0.25], ["O", "12i", 0.0322, 0.7769, 0.6141]], "relaxed_in": "r²SCAN", "starting_structure": "a measured one from the Crystallography Open Database"}, "values": {"refractive_index_at_long_wavelengths": 1.61, "electronic_permittivity": 2.6, "refractive_index_at_589_nm": 1.62, "refractive_index_at_589_nm_by_polarisation": {"across c": 1.62, "along c": 1.63}, "birefringence_at_long_wavelengths": 0.008, "birefringence_at_589_nm": 0.008, "abbe_number": 74, "onset_of_direct_absorption_at_1_per_μm_eV": 7.08, "onset_above_band_gap_eV": 1.14, "onset_of_direct_absorption_at_10_per_μm_eV": 7.54, "direct_absorption_at_589_nm_per_μm": 0, "efficiency_of_an_ideal_solar_cell_0.5_μm_thick_by_direct_absorption_percent": 0.0}, "ground_state": {"method": "r²SCAN", "program": "dft", "energy_above_hull_meV_per_atom": 0, "magnetic_order": "none"}, "notes_on_the_results": {"notes": ["Every transition is moved up by 1.12 eV, which makes the least direct gap 6.28 eV, as in HSE06. The band gap in HSE06 is 5.94 eV, and without phonons nothing is absorbed between the two.", "The transition across r²SCAN's least direct gap, at Γ, is forbidden or nearly so: its Kane energy 2|p|²/m is under 0.01 eV. The first transition at that point whose mean Kane energy is 1 eV or more lies 0.88 eV higher.", "Direct absorption that is under 1 per μm, but can still matter in a thick piece, begins at the least direct gap of 6.28 eV.", "Some polarisation reaches 1 per μm at 6.87 eV, and at 7.13 eV all of them do, a spread of 0.26 eV. By axis, it is first reached at 7.13 eV across c and 6.87 eV along c.", "Up to 13 eV, the mean ε₂, smoothed, has peaks of 1.1 at 8.1 eV, 3.0 at 10.6 eV and 3.3 at 11.6 eV.", "The onsets share the error of HSE06's gap. In our tests on crystals other than halides to which it gave 4 to 6 eV, HSE06 missed 14 measured band gaps by 0.4 eV on average, nearly always too narrow, and 28 edges of absorption by as much, either way."]}, "run_times": {"this_property": ["HSE06 single point with band energies (30 atoms, 18 k-points, bands at 2 k-points): 27 s on 16 vCPUs (AMD EPYC).", "r²SCAN single point with independent-particle optics, 2 runs (30 atoms, 48 k-points): 21 s (1 k-point for the optics, 57 empty bands) and 14 min (91 empty bands) on 4 vCPUs (AMD EPYC).", "Together these used 65 vCPU-minutes."]}}